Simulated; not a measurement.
{"formula": "KCuFeCl5", "space_group": "C2/c", "property": "magnetic ordering temperature, exchange couplings and magnons", "method": {"name": "r²SCAN+U+rVV10 (U = 2.5 eV on Fe) fit to collinear orders' energies, with a classical Monte Carlo", "program": "The DFT code and UppASD 6.0.2", "known_error": "On oxides and fluorides with a U it was mostly too low, and came within a quarter of the measured ordering temperature for 7 of 9 in our first test but only 1 of 11 in a second, where it gave 0.1 to 2 times the measured one, and it was far too high for a ferromagnetic iodide."}, "notes": ["These values belong to the calculated collinear order, which may well not be the real one, and another order would have others.", "This fit gave KCuF₃ five times its measured temperature, so with spins on Cu its temperatures may be far too high.", "The model leaves out anisotropy, which can hold a collinear order against a small gain.", "The Curie–Weiss temperature is much rougher than an ordering temperature, and can have the wrong sign where couplings compete.", "A coupling's neighbours are the number of such pairs that an atom of its first site has, on average.", "With a U the couplings and magnons may still be too strong. Classical spins order too low, which can hide that in the temperature.", "The remaining notes are on the crystal's structure and ground state.", "r²SCAN binds monovalent Cu in halides too weakly against divalent Cu and the metal, by 0.3 to 0.5 eV for each Cu atom in our tests against measurement. So it makes the real CuCl, CuBr and CuI unstable, and halides with less Cu too stable.", "r²SCAN+U+rVV10 can choose the wrong magnetic order, or give one to a crystal that really has none."], "caution": "Some of these results are doubtful; see the notes after them.", "values": {"curie_temperature_K": null, "mean_field_temperature_K": null, "curie_weiss_temperature_K": 77, "model_keeps_the_order": false, "magnon_bandwidth_meV": null, "mean_spins_with_what_they_induce_μB": {"Cu": 0.9, "Fe": 4.1}, "chief_couplings": [{"pair": "Cu–Fe", "distance_Å": 4.03, "neighbours": 2, "J_meV": 33.0}, {"pair": "Cu–Cu", "distance_Å": 4.24, "neighbours": 2, "J_meV": -4.6}, {"pair": "Fe–Fe", "distance_Å": 6.11, "neighbours": 2, "J_meV": -4.6}]}, "structure": {"cell": {"a": 8.625, "b": 11.256, "c": 8.481, "beta": 108.15}, "sites": [["K", "4e", 0, 0.353, 0.25], ["Cu", "4a", 0, 0, 0], ["Fe", "4e", 0, 0.6956, 0.25], ["Cl", "4e", 0, 0.0738, 0.25], ["Cl", "8f", 0.1226, 0.1809, 0.6085], ["Cl", "8f", 0.172, 0.4162, 0.9528]], "relaxed_in": "r²SCAN+U+rVV10 (U = 2.5 eV on Fe)", "starting_structure": "a calculated one from the Alexandria database"}, "ground_state": {"method": "r²SCAN+U+rVV10", "program": "dft", "energy_above_hull_meV_per_atom": 49, "magnetic_order": "ferromagnetic", "kind_of_order_is_decided_in_this_method": false}, "notes_on_the_results": {"notes": ["Those differ slightly, which adds to the error of any difference between the runs, and can by itself fail a check.", "The couplings are from the energies of collinear orders, with the relaxed crystal held. 24 runs were made, in cells of up to 32 atoms, of which 6 are left out, for moments that changed their sizes or directions. The k-meshes have 24 to 48 points.", "They are fitted to E = −Σ J e·e over pairs of unit vectors, so a positive J favours parallel spins. There are 7 couplings, out to 6.8 Å, which take in those of longer bonds. Of the couplings, 4 are too small to tell from none, and taken as none. The fit misses the energies by 1.4 meV per spin, where those energies span 70 meV per spin. So large a misfit could hide weak couplings that matter, so the results are rough.", "All of one atom's couplings add up to: Cu +56.8, Fe +56.7 meV.", "Cooled in UppASD, the model ends in a spiral or canted state, 4.6 meV per spin below this order. That gain is 14.1% of the cooled state's energy. In that state the Fe–Fe pairs at 6.11 Å that are parallel in this order have a mean cosine of −1.00.", "In a classical Monte Carlo (UppASD) the cooled state orders at 54 K, against 258 K in mean field. Since that state isn't the collinear order that was calculated, neither of its temperatures is given as a value. In one direction its order has next to no stiffness, since its layers or chains are hardly coupled or since couplings cancel, and a lone layer or chain of such spins never quite orders. So the Monte Carlo's figure is only an estimate: the temperature at which the order spreads across the finite sample that was simulated, or across one of its layers. Whether and where the real crystal orders would depend on its anisotropy and on quantum fluctuations, which are left out.", "With the same couplings, quantum spins that all had one S would have mean-field and Curie–Weiss temperatures (S + 1)/S times as large as these classical ones. But the model's moments differ in size, and if the real spins do too, no such factor holds.", "The remaining notes are on the crystal's structure and ground state.", "The magnetic order is undecided, since the lowest states are too close to rank with confidence.", "The gap depends on the order: in r²SCAN+U+rVV10 and on the same k-points, another state, with opposed spins and no net moment, has a gap that is 0.10 eV wider.", "The crystal has moments on Cu, which has no U, and in our tests on such compounds the gap in r²SCAN+U+rVV10 was typically a third of HSE06's."]}, "run_times": {"this_property": ["r²SCAN+U+rVV10 single point, 18 runs (spin-polarised): from 18 s (16 atoms, 48 k-points) to 72 s (32 atoms, 24 k-points) on 16 vCPUs (Intel Xeon), summing to 13 min.", "r²SCAN+U+rVV10 single point, 6 runs (32 atoms, 24 k-points, spin-polarised): 1.7 to 6.7 min each on 16 vCPUs (Intel Xeon), summing to 27 min.", "UppASD, classical Heisenberg Monte Carlo temperature scan with the model's ground state (4 spins and 8 couplings per cell, supercells of some thousands of spins): 2.2 min on 16 vCPUs (Intel Xeon).", "Together these used 11 vCPU-hours."]}}